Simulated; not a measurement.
{"formula": "C10H7BrN2", "space_group": "P2_1/c", "property": "electric field gradients and quadrupole couplings", "method": {"name": "r²SCAN+rVV10", "program": "dft", "known_error": "In our tests on 74 crystals, 83 quadrupole couplings of various elements lay typically 10% from the measured ones, and within 25% four times in five, though small ones can be far off."}, "notes": ["The gradients are for atoms at rest. Vzz is the tensor's principal value of largest size. A coupling is the size of eQVzz/h, for the isotope's tabulated quadrupole moment Q (Stone, IAEA, INDC(NDS)-0833, 2021). A site's number counts its element's sites in the structure's order.", "Our tests had no ²H, and no ¹⁴N in a molecule. Where water or a CH₃, NH₃ or NH₄ group turns, a measured coupling is an average, and can be far smaller.", "The remaining notes are on the crystal's structure and ground state.", "In a crystal of molecules, the gap in r²SCAN+rVV10 was typically 35 to 45% narrower than by G₀W₀ in our tests."], "caution": "Some of these results are doubtful; see the notes after them.", "values": {"sites": {"C1": {"Vzz_1e21_V_per_m2": -2.53, "asymmetry": 0.08}, "C2": {"Vzz_1e21_V_per_m2": 1.38, "asymmetry": 0.06}, "C3": {"Vzz_1e21_V_per_m2": 3.27, "asymmetry": 0.92}, "C4": {"Vzz_1e21_V_per_m2": 2.1, "asymmetry": 0.27}, "C5": {"Vzz_1e21_V_per_m2": -2.37, "asymmetry": 0.08}, "C6": {"Vzz_1e21_V_per_m2": -0.78, "asymmetry": 0.86}, "C7": {"Vzz_1e21_V_per_m2": 2.66, "asymmetry": 0.13}, "C8": {"Vzz_1e21_V_per_m2": 2.21, "asymmetry": 0.33}, "C9": {"Vzz_1e21_V_per_m2": 2.06, "asymmetry": 0.49}, "C10": {"Vzz_1e21_V_per_m2": -4.09, "asymmetry": 0.04}, "H1": {"Vzz_1e21_V_per_m2": 2.88, "asymmetry": 0.08, "isotope": "2H", "quadrupole_coupling_size_MHz": 0.199, "highest_NQR_line_MHz": 0.153}, "H2": {"Vzz_1e21_V_per_m2": 2.92, "asymmetry": 0.09, "isotope": "2H", "quadrupole_coupling_size_MHz": 0.202, "highest_NQR_line_MHz": 0.156}, "H3": {"Vzz_1e21_V_per_m2": 3.5, "asymmetry": 0.15, "isotope": "2H", "quadrupole_coupling_size_MHz": 0.242, "highest_NQR_line_MHz": 0.19}, "H4": {"Vzz_1e21_V_per_m2": 2.92, "asymmetry": 0.07, "isotope": "2H", "quadrupole_coupling_size_MHz": 0.202, "highest_NQR_line_MHz": 0.155}, "H5": {"Vzz_1e21_V_per_m2": 2.59, "asymmetry": 0.04, "isotope": "2H", "quadrupole_coupling_size_MHz": 0.179, "highest_NQR_line_MHz": 0.136}, "H6": {"Vzz_1e21_V_per_m2": 2.69, "asymmetry": 0.04, "isotope": "2H", "quadrupole_coupling_size_MHz": 0.186, "highest_NQR_line_MHz": 0.141}, "H7": {"Vzz_1e21_V_per_m2": 2.88, "asymmetry": 0.06, "isotope": "2H", "quadrupole_coupling_size_MHz": 0.199, "highest_NQR_line_MHz": 0.152}, "N1": {"Vzz_1e21_V_per_m2": -6.23, "asymmetry": 0.18, "isotope": "14N", "quadrupole_coupling_size_MHz": 3.08, "highest_NQR_line_MHz": 2.45}, "N2": {"Vzz_1e21_V_per_m2": -7.62, "asymmetry": 0.03, "isotope": "14N", "quadrupole_coupling_size_MHz": 3.77, "highest_NQR_line_MHz": 2.85}, "Br": {"Vzz_1e21_V_per_m2": 72.3, "asymmetry": 0.11, "Vzz_axis": "towards a neighbouring C", "isotope": "79Br", "quadrupole_coupling_size_MHz": 539, "highest_NQR_line_MHz": 270}}}, "structure": {"cell": {"a": 8.308, "b": 10.783, "c": 9.85, "beta": 106.39}, "sites": [["C", "4e", 0.0434, 0.2127, 0.0611], ["C", "4e", 0.0384, 0.0973, 0.8695], ["C", "4e", 0.0565, 0.0217, 0.7595], ["C", "4e", 0.0804, 0.0133, 0.3501], ["C", "4e", 0.128, 0.637, 0.6384], ["C", "4e", 0.145, 0.1482, 0.9979], ["C", "4e", 0.2413, 0.5299, 0.8549], ["C", "4e", 0.2672, 0.6065, 0.7503], ["C", "4e", 0.331, 0.1356, 0.0594], ["C", "4e", 0.4247, 0.2087, 0.9831], ["H", "4e", 0.0635, 0.0731, 0.4332], ["H", "4e", 0.0761, 0.2386, 0.6608], ["H", "4e", 0.2185, 0.7493, 0.5003], ["H", "4e", 0.3461, 0.5029, 0.9431], ["H", "4e", 0.368, 0.1663, 0.1699], ["H", "4e", 0.3718, 0.0391, 0.0593], ["H", "4e", 0.3908, 0.6406, 0.7535], ["N", "4e", 0.1194, 0.7061, 0.5201], ["N", "4e", 0.4973, 0.2323, 0.422], ["Br", "4e", 0.2726, 0.5329, 0.2529]], "relaxed_in": "r²SCAN+rVV10", "starting_structure": "a measured one from the Crystallography Open Database"}, "ground_state": {"method": "r²SCAN+rVV10", "program": "dft", "energy_above_hull_meV_per_atom": 294, "magnetic_order": "none"}, "notes_on_the_results": {"notes": ["Among the atoms of Br, Vzz lies along 2 different directions.", "By Löwdin's projections, Br's p orbital along the axis of Vzz holds 1.22 electrons, and the two across it 1.94 each on average. These counts move charge from anions to cations, so they compare only between sites with like neighbours, and to about 0.03 electron. In our tests such counts followed large changes of a gradient, but not always those of about 10%.", "Where the asymmetry is near 1, Vzz's sign and axis say little.", "The remaining notes are on the crystal's structure and ground state.", "Its volume ends 7% smaller than in the measured structure from which it began. The calculation leaves out thermal and zero-point expansion."]}, "run_times": {"this_property": ["r²SCAN+rVV10 single point with electric field gradients (80 atoms, 48 k-points): 61 s on 16 vCPUs (Intel Xeon).", "r²SCAN+rVV10 single point (80 atoms, 48 k-points): 75 s on 16 vCPUs (Intel Xeon).", "Together these used 36 vCPU-minutes."]}}